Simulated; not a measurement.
{"molecule": "AsH2(iPr)", "what": "The cross section and rate for the ionisation of isopropylarsine by electrons, with its polarisability, in the gas", "formula": "C3H9As", "ligands": {"iPr": "isopropyl"}, "about": "Each species is calculated as one molecule in vacuum, in its lowest form found. Molecules are chosen to fill series, and some have never been made.", "series": ["The ions of MH2(iPr), in the gas", "The ions of As(iPr)X2, in the gas", "The ions of AsH2X, in the gas", "The ions of AsH₃₋ₙ(iPr)ₙ, in the gas"], "method": {"structure": "The lowest form found of the neutral, a singlet, from starts that the learned potential OrbMol-v2 proposed. It was relaxed in ωB97X-D3(BJ), in PySCF.", "cross_section": "The binary-encounter-Bethe (BEB) model of Kim and Rudd (Phys. Rev. A 50, 3954), a formula with no fitted constant, on the binding and kinetic energies of Hartree–Fock orbitals from PySCF 2.15.1. Those are in def2-TZVP. The level with the largest share (96%) of the orbital that ωB97X-D3(BJ)'s ion lacks is moved to ωB97M-V's vertical ionisation energy, as is any that lies above that, and the others keep Hartree–Fock's energies, which are often too deep. The rates depend strongly on those levels, so they're rougher than the peak. It's the total over all the ions that a collision gives, but leaves out excitation followed by autoionisation. Orbitals of like energies are listed together. Atoms beyond Ne have that basis uncontracted, and SBKJC core potentials, after Huo and Kim (Chem. Phys. Lett. 319, 576). Ionisation from those cores is left out.", "on_G₀W₀'s_levels": "The same sum, on ωB97X-D3(BJ)'s orbitals in that basis, with their binding energies from PySCF's G₀W₀ (density-fitted, by analytic continuation), and with no level moved. Each estimates a band of the photoelectron spectrum, without spin–orbit coupling, though beyond about 20 eV a real band often breaks up into satellites. Levels that DFT puts deeper than 40 eV only keep DFT's energies, and are marked so. A level's make-up is Löwdin's, in the free atoms' orbitals.", "dipole_and_polarisability": "ωB97M-V without its VV10 term, in PySCF, with all electrons in x2c-TZVPPall and diffuse functions. The polarisability is the electronic part alone, from the dipole in small static fields."}, "checks_against_measurements": ["On 13 measured peak cross sections of main-group molecules (etchants, CO2 and halides of Si, Ga, Ge and Sn), BEB on Hartree–Fock's levels is off by a mean of 1.54 Å² (20.6%), and it misses the limits that were set beforehand (20% in values, 50% in their differences, and 85% of those with the right sign). Its mean signed error is -9.8%, and its largest is 3.71 Å². Its differences between related molecules are 38% off, and 10 of the 11 that are clearly not zero have the right sign. On those 13, BEB on G₀W₀'s levels is off by 22.7%, and misses the limits too. On 7 more (alcohols, oxides of nitrogen and C2H2), which are too few to judge, the two are off by 12.5% and 20.6%, or 16.1% and 19.5% with a rough value for SiMe4.", "The rates, and the cross sections away from the peak, aren't checked.", "On 240 measured photoelectron bands up to 20 eV, of 50 small closed-shell molecules with no metal (matched in order), G₀W₀ is off by a mean of 0.24 eV (1.6%) and at most 1.0 eV, which passes the limit of 3% that was set beforehand. On 58 measured first bands of closed shells, many with heavy atoms, G₀W₀ is off by a mean of 0.15 eV (1.3%) and at most 0.5 eV, which passes the limit of 3% that was set beforehand. Radicals' aren't checked.", "On 16 measured polarisabilities (of hydrides, halides, three metallocenes and OsO4), ωB97M-V is off by a mean of 0.31 Å³ (3.6%), which passes the limit of 6% that was set beforehand, as do its trends. It had no case like this one, so this counts as unchecked."], "vertical_ionisation_energy_eV": {"ωB97M-V": 9.21, "PBE0-D3(BJ)": 9.12, "r²SCAN-D4": 9.08, "B2GP-PLYP-D3(BJ)": 9.19, "CCSD(T)": 9.29}, "Hartree–Fock_orbitals_[binding_eV,kinetic_eV,electrons]": [[9.5, 17.9, 2, "moved to the ionisation energy"], [11.5, 23.4, 2], [12.8, 21.2, 2], [13.3, 32.4, 2], [13.4, 25.2, 2], [14.7, 26.7, 2], [15.4, 27.2, 2], [16.0, 23.6, 2], [16.9, 24.7, 2], [20.5, 25.1, 2], [23.0, 20.3, 2], [25.4, 34.9, 2], [29.0, 33.2, 2], [305.6, 435.9, 6]], "BEB_cross_section_Å²": {"10 eV": 0.174, "12 eV": 0.67, "15 eV": 2.01, "20 eV": 4.97, "30 eV": 9.14, "50 eV": 12.3, "70 eV": 12.8, "100 eV": 12.2, "200 eV": 9.38, "500 eV": 5.36, "1000 eV": 3.21}, "its_peak": {"eV": 68, "Å²": 12.8}, "BEB_rate_coefficient_for_Maxwellian_electrons_m³_per_s": {"kT = 2 eV": {"value": 3.8e-16, "with_the_methods'_highest_and_lowest_ionisation_energies": [3.6e-16, 4e-16]}, "kT = 3 eV": {"value": 2.9e-15, "with_the_methods'_highest_and_lowest_ionisation_energies": [2.8e-15, 3e-15]}, "kT = 5 eV": {"value": 1.8e-14, "with_the_methods'_highest_and_lowest_ionisation_energies": [1.8e-14, 1.9e-14]}, "kT = 10 eV": {"value": 9.2e-14, "with_the_methods'_highest_and_lowest_ionisation_energies": [9.2e-14, 9.3e-14]}}, "on_G₀W₀'s_levels": {"G₀W₀_levels_[binding_eV,kinetic_eV,electrons,make-up]": [[9.4, 18.9, 2, "65% As 4p"], [11.1, 23.9, 2, "35% C 2p, 32% H 1s"], [12.2, 24.7, 2, "47% H 1s, 32% C 2p"], [12.5, 32.8, 2, "69% C 2p, 27% H 1s"], [12.8, 22.7, 2, "43% H 1s, 32% C 2p"], [13.9, 27.2, 2, "59% C 2p, 38% H 1s"], [14.4, 27.6, 2, "67% C 2p, 26% H 1s"], [15.1, 24.0, 2, "58% C 2p, 30% H 1s"], [15.7, 25.0, 2, "65% C 2p, 26% H 1s"], [18.6, 28.4, 2, "33% H 1s, 27% C 2p"], [20.5, 18.2, 2, "41% As 4s, 25% H 1s"], [22.5, 35.8, 2, "49% C 2s, 33% H 1s"], [25.1, 33.4, 2, "61% C 2s, 22% H 1s"], [279.6, 435.5, 6, "99% C 1s", "DFT's"]], "BEB_cross_section_Å²": {"10 eV": 0.13, "12 eV": 0.656, "15 eV": 2.31, "20 eV": 5.65, "30 eV": 10.3, "50 eV": 13.5, "70 eV": 13.9, "100 eV": 13.2, "200 eV": 10.1, "500 eV": 5.75, "1000 eV": 3.44}, "its_peak": {"eV": 66, "Å²": 14.0}, "BEB_rate_coefficient_for_Maxwellian_electrons_m³_per_s": {"kT = 2 eV": 4e-16, "kT = 3 eV": 3.2e-15, "kT = 5 eV": 2e-14, "kT = 10 eV": 1e-13}, "agreement": "Its first level, at 9.37 eV, is 2% above ωB97M-V's vertical ionisation energy. Its peak is 9% above that on Hartree–Fock's levels, and its rate at kT = 3 eV is 10% above theirs."}, "in_ωB97M-V": {"dipole_moment_D": 1.03, "mean_polarisability_Å³": 10.8}, "atoms_in_ωB97X-D3(BJ)_Å": "As 0.000 0.000 0.000; H -0.589 -0.996 -0.989; H -0.545 1.198 -0.766; C -1.292 1.051 2.320; C -1.478 -0.079 1.306; C -2.864 -0.054 0.665; H -1.389 2.036 1.832; H -2.057 0.997 3.112; H -0.302 1.012 2.802; H -1.335 -1.044 1.822; H -3.021 0.887 0.112; H -3.653 -0.127 1.434; H -3.001 -0.885 -0.043", "run_times": ["ωB97X-D3(BJ) relaxations of a neutral species, with its vibrations, and its single points in four functionals and with spin–orbit coupling, and its ions at that structure, its Hartree–Fock orbitals and its dipole in small fields, in PySCF (13 atoms): 401 s on 4 vCPUs (AMD EPYC).", "ωB97X-D3(BJ) single points of a neutral and its cation, with the neutral's Hartree–Fock orbitals and G0W0 levels, in PySCF (13 atoms): 47 s on 4 vCPUs (Intel Xeon)."]}